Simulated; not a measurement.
{"formula": "Ta3Rh4Cu", "space_group": "Pmma", "property": "relaxed structure and formation energy", "method": {"name": "r²SCAN", "program": "dft", "known_error": "On alloys and other crystals with few anions or none in our tests, it missed measured formation enthalpies by 0.05 eV per atom and volumes by 1.5% on average. Its competing phases and elements may have used any of our builds. Put on one zero, their energies agreed within 0.13 meV per atom in nine of ten, but about one magnetic run in fifty ended in another state."}, "notes": ["A learned potential took the relaxation's first steps, and DFT finished it. No distortion of lower symmetry was looked for, except any that an order of spins or orbitals brings, so the crystal may be unstable against one.", "The values with spin–orbit coupling rest on a further run, with no atom moved. All the others leave it out.", "The hull is built from a list of measured and predicted phases of these elements, in the same method. Most of those were relaxed by a learned potential and then loosely by DFT, which in a few left the potential's cell as it was.", "In our tests the cohesive energies of 22 transition metals missed by 0.4 eV per atom on average, and a compound carries its elements' errors in proportion.", "The states at the Fermi level are averaged over about 0.1 eV.", "A label such as Ta1 counts that element's sites, in the structure's order.", "The formation energy is relative to bcc Ta, fcc Rh and fcc Cu.", "Our list of phases has no other structure of this formula, so none was compared."], "structure": {"cell": {"a": 8.976, "b": 5.653, "c": 4.704}, "sites": [["Ta", "2a", 0, 0, 0], ["Ta", "2e", 0.25, 0, 0.4], ["Ta", "2f", 0.25, 0.5, 0.3493], ["Rh", "4h", 0, 0.2543, 0.5], ["Rh", "4k", 0.25, 0.2566, 0.8744], ["Cu", "2b", 0, 0.5, 0]], "relaxed_in": "r²SCAN", "before_relaxation": {"source": "a calculated one from the Alexandria database", "space_group": "Pmma", "cell": {"a": 9.058, "b": 5.706, "c": 4.746}, "sites": [["Ta", "2a", 0, 0, 0], ["Ta", "2e", 0.25, 0, 0.3964], ["Ta", "2f", 0.25, 0.5, 0.3502], ["Rh", "4h", 0, 0.254, 0.5], ["Rh", "4k", 0.25, 0.2561, 0.8738], ["Cu", "2b", 0, 0.5, 0]]}}, "values": {"formation_energy_eV_per_atom": -0.456, "energy_above_hull_meV_per_atom": 51, "cohesive_energy_eV_per_atom": 6.65, "band_gap_eV": 0.0, "states_at_fermi_level_per_eV_per_atom": 0.58, "unenhanced_sommerfeld_coefficient_mJ_per_K2_per_mol_of_atoms": 1.37, "density_g_per_cm3": 14.17, "volume_Å3_per_atom": 14.92, "magnetic_order": "none", "formation_energy_with_spin_orbit_eV_per_atom": -0.459, "band_gap_with_spin_orbit_eV": 0.0, "states_at_fermi_level_with_spin_orbit_per_eV_per_atom": 0.59, "dimensions_of_bonding": 3, "is_polar": false, "nearest_neighbours_Å": {"Ta–Rh": 2.62, "Rh–Cu": 2.7}, "neighbours": {"Ta1": "8 Rh (4 at 2.74 and 4 at 2.76 Å), 2 Cu at 2.83 Å and 2 Ta at 2.93 Å [cuboctahedron]", "Ta2": "8 Rh (2 at 2.66, 4 at 2.71 and 2 at 2.87 Å) and 4 Ta (2 at 2.84 and 2 at 2.93 Å) [anticuboctahedron]", "Ta3": "8 Rh (2 at 2.62, 4 at 2.73 and 2 at 2.83 Å), 2 Cu at 2.78 Å and 2 Ta at 2.84 Å [anticuboctahedron]", "Rh1": "6 Ta (2 at 2.71, 2 at 2.73 and 2 at 2.76 Å), 2 Cu at 2.73 Å and 4 Rh (1 at 2.78, 2 at 2.85 and 1 at 2.88 Å) [cuboctahedron]", "Rh2": "6 Ta at 2.62 to 2.87 Å, 2 Cu at 2.70 Å and 4 Rh (1 at 2.75, 2 at 2.85 and 1 at 2.90 Å) [anticuboctahedron]", "Cu": "8 Rh (4 at 2.70 and 4 at 2.73 Å) and 4 Ta (2 at 2.78 and 2 at 2.83 Å) [cuboctahedron]"}, "lowest_mixture_of_other_formulas": [{"formula": "TaRh2Cu", "space_group": "I4/mmm", "share_of_atoms": 0.5, "formation_energy_eV_per_atom": -0.489, "structure_is_from": "Alexandria"}, {"formula": "TaRh2", "space_group": "I4_1/amd", "share_of_atoms": 0.3, "formation_energy_eV_per_atom": -0.633, "structure_is_from": "our own calculations"}, {"formula": "Ta3Rh", "space_group": "Pm-3n", "share_of_atoms": 0.2, "formation_energy_eV_per_atom": -0.364, "structure_is_by_analogy": true}], "energy_above_that_mixture_meV_per_atom": 51}, "notes_on_the_results": {"notes": ["No lower state came from starting with parallel or opposed spins."]}, "run_times": {"relaxation_and_ground_state": ["The learned potential PET-MAD, first guess at the structure, which DFT may not use (16 atoms): 11 s on 4 vCPUs (Intel Xeon).", "r²SCAN single point, 2 runs (16 atoms): 23 s (36 k-points, spin-polarised) and 24 s (144 k-points, light settings) on 4 vCPUs (Intel Xeon).", "r²SCAN single point, 9 runs: from 10 s (16 atoms, 144 k-points, spin-polarised, light settings) to 48 s (32 atoms, 72 k-points, spin-polarised, light settings) on 16 vCPUs (Intel Xeon), summing to 3.5 min.", "r²SCAN relaxation, 2 runs (16 atoms): 18 s (180 k-points, 6 steps) and 24 s (392 k-points, 4 steps) on 16 vCPUs (Intel Xeon).", "r²SCAN single point with band energies (16 atoms, 180 k-points, bands at 195 k-points): 37 s on 16 vCPUs (Intel Xeon).", "r²SCAN single point with density of states (16 atoms, 90 k-points, 720-point k-mesh for the density of states): 17 s on 16 vCPUs (Intel Xeon).", "r²SCAN+SOC single point with density of states (16 atoms, 90 k-points, 720-point k-mesh for the density of states): 81 s on 16 vCPUs (Intel Xeon).", "Together these used 1.8 vCPU-hours."]}}